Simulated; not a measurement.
{"formula": "Ce2MnO2Te2", "space_group": "C2/m", "property": "refractive index and optical absorption", "method": {"name": "r²SCAN by independent particles, moved to HSE06's gap, without excitons, local fields, phonons or spin–orbit coupling", "program": "dft", "known_error": "We have no test on magnets, and in our tests on 54 other crystals with direct gaps over 1.2 eV, it missed the refractive index measured below the gap by 3% on average."}, "notes": ["Spin–orbit coupling, which is left out, splits a partly filled f shell, and may change the gap and this spectrum markedly.", "The onsets share the error of HSE06's gap. In our tests on 44 magnetic insulators of 3d metals, HSE06 missed the measured gap, mostly an edge of absorption, by 0.7 eV on average, and was usually too wide.", "The remaining notes are on the crystal's structure and ground state.", "r²SCAN leaves the 4f electron of trivalent Ce at the Fermi level, which can make an insulator a metal. A partly filled 4f shell has several states in r²SCAN, and a calculation can end in one that is up to 0.1 eV per atom above the lowest.", "Beside the open 4f shell of trivalent Ce, Eu or Yb, the gap in r²SCAN usually opens at the 4f levels, and was 4 to 8 times too narrow in our tests on five oxides.", "r²SCAN can choose the wrong magnetic order, or give one to a crystal that really has none."], "caution": "Some of these results are doubtful; see the notes after them.", "values": {"refractive_index_at_long_wavelengths": 2.63, "electronic_permittivity": 6.93, "refractive_index_at_589_nm": 2.96, "refractive_index_at_589_nm_by_polarisation": {"at 18° from b": 2.86, "at 34° from a": 2.92, "at 5° from c": 3.09}, "birefringence_at_long_wavelengths": 0.203, "birefringence_at_589_nm": 0.236, "abbe_number": null, "onset_of_direct_absorption_at_1_per_μm_eV": 2.11, "onset_above_band_gap_eV": 0.11, "onset_of_direct_absorption_at_10_per_μm_eV": 3.11, "direct_absorption_at_589_nm_per_μm": 0.9, "efficiency_of_an_ideal_solar_cell_0.5_μm_thick_by_direct_absorption_percent": 18.4}, "structure": {"cell": {"a": 11.856, "b": 4.071, "c": 7.671, "beta": 122.54}, "sites": [["Ce", "4i", 0.1944, 0, 0.7673], ["Mn", "2a", 0, 0, 0], ["O", "4i", 0.1961, 0, 0.0748], ["Te", "4i", 0.4366, 0, 0.6757]], "relaxed_in": "r²SCAN", "starting_structure": "a calculated one from the Alexandria database"}, "ground_state": {"method": "r²SCAN", "program": "dft", "energy_above_hull_meV_per_atom": 44, "magnetic_order": "antiferromagnetic"}, "notes_on_the_results": {"notes": ["Every transition is moved up by 1.30 eV, which makes the least direct gap 2.00 eV, as in HSE06. That is also its band gap.", "The transition across r²SCAN's least direct gap is weak: its Kane energy 2|p|²/m is 0.03 eV, as a mean over polarisations. The first transition at that point whose mean Kane energy is 1 eV or more lies 1.71 eV higher.", "Some polarisation reaches 1 per μm at 2.03 eV, and at 2.29 eV all of them do, a spread of 0.27 eV. The first polarisation lies at 11° from c and the last at 13° from b, 87° apart.", "Up to 9 eV, the mean ε₂, smoothed by 0.1 eV, has peaks of 1.1 at 2.3 eV and 9.1 at 6.6 eV.", "Light of 589 nm lies above the direct gap, so the index there is the real part of a complex one, which we haven't tested and which can change fast with the wavelength. The mean index rises by 0.1028 from 656 to 486 nm, for an Abbe number of 19.1, which doesn't count, since the crystal absorbs at or near those wavelengths.", "Sunlight (AM1.5G) offers 14.5 mA/cm² above the band gap of 2.00 eV, of which a film 500 nm thick on a mirror, with no reflection at its front, absorbs 11.8. With only the radiative loss of a perfect absorber with that gap, a film's efficiency would be 18.4%. That is as uncertain as the absorption near the edge.", "The shift exceeds the gap that it corrects, so the strength of the absorption near the edge is uncertain. Where that absorption is strong, the index is uncertain too, even at long wavelengths. In a magnet one shift for all transitions is crude, and those within an ion's own shell, which colour many such crystals, are missing. Its magnetic order, with its orbitals, has less symmetry than the given structure, and so adds to any difference between polarisations. Domains, or warmth, would average that part out. If p, d or f levels of Te form a band edge, spin–orbit coupling mixes them, which can brighten a weak or forbidden transition, though not one that parity forbids, and can shrink the spread between polarisations. r²SCAN misplaces the f levels of Ce, so the transitions from or to them are unreliable."]}, "run_times": {"this_property": ["HSE06 single point with band energies (14 atoms, 36 k-points, bands at 7 k-points, spin-polarised): 29 min on 16 vCPUs (Intel Xeon).", "r²SCAN single point with independent-particle optics, 2 runs (14 atoms, 120 k-points, spin-polarised): 2.9 min (1 k-point for the optics, 79 empty bands) and 34 min (117 empty bands, k·p interpolation between the k-points) on 16 vCPUs (Intel Xeon).", "Together these used 18 vCPU-hours."]}}